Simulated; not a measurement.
{"formula": "K3Nb3O6(BO3)2", "space_group": "P31m", "property": "lattice thermal conductivity", "of": {"temperature_K": 300}, "method": {"name": "the phonons' Boltzmann equation by relaxation times, with three-phonon and isotope scattering, and wave-like tunnelling between branches, on forces from r²SCAN", "program": "The DFT code and phono3py 4.13, with our own scripts for the force constants", "known_error": "In our tests near 300 K, some in PBEsol, crystals that were too anharmonic for this method or had imaginary modes came out at 0.3 to 4 times the measured value."}, "notes": ["The crystal is taken as perfectly ordered, and any mixing of its elements on one kind of site, as in a solid solution, would usually lower the conductivity, and greatly if their masses differ widely.", "An element's sites are numbered in the order in which the structure lists them.", "The remaining notes are on the crystal's structure and ground state.", "The gap in r²SCAN is typically 20 to 30% too narrow, by our tests."], "caution": "Some of these results are doubtful; see the notes after them.", "values": {"conductivity_W_per_m_K": null}, "structure": {"cell": {"a": 8.802, "c": 3.954}, "sites": [["K", "3c", 0.4039, 0, 0], ["Nb", "3c", 0.7538, 0, 0.4809], ["B", "2b", "1/3", "2/3", 0.5172], ["O", "3c", 0.1796, 0, 0.5126], ["O", "3c", 0.7379, 0, 0.0157], ["O", "6d", 0.1879, 0.6847, 0.5177]], "relaxed_in": "r²SCAN", "starting_structure": "a calculated one from the Materials Project"}, "ground_state": {"method": "r²SCAN", "program": "dft", "energy_above_hull_meV_per_atom": 0, "magnetic_order": "none"}, "notes_on_the_results": {"notes": ["The conductivity isn't settled, since the fitted force constants give imaginary phonons, among them one of 8i cm⁻¹ at L (in the Brillouin zone of P31m), with 91% of its kinetic energy on O (42% on O3 and 37% on O2), which may be the fit's error or a real instability.", "With the imaginary modes simply left out, phono3py gives 1.4 W/(m K) at 300 K, as a mean over directions, with principal values from 1.00 to 2.1. That is by relaxation times and tunnelling, and without four-phonon scattering. It may be far off, and counts as no value. In our test in DFT, five real crystals with modes of up to 110i cm⁻¹ came out at 0.3 to 1.9 times their measured conductivities.", "In its harmonic spectrum, by frozen waves, a mode at Γ or on the zone's boundary is too soft, beside the calculation's noise, to be sure of its frequency or that it's real."]}, "run_times": {"this_property": ["Drawing of randomly displaced supercells: 3 s on 4 vCPUs (Intel Xeon).", "r²SCAN single point, 12 runs: from 11 s to 22 s (both of those: 60 atoms, 4 k-points) on 4 vCPUs (AMD EPYC), summing to 3.2 min.", "r²SCAN single point, 62 runs: from 7 s (100 atoms, 2 k-points) to 21 s (100 atoms, 2×2×2 k-mesh) on 16 vCPUs (AMD EPYC), summing to 11 min.", "r²SCAN DFPT permittivity and Born charges with their ground state (20 atoms, 63 k-points, further k-points of its own for the field's response): 18 s on 16 vCPUs (AMD EPYC).", "phono3py, harmonic phonons, after a fit of force constants to given forces (20 atoms, 325 q-points): 56 s on 16 vCPUs (AMD EPYC).", "phono3py, phonon Boltzmann transport by relaxation times with three-phonon scattering, after a fit of force constants to given forces (20 atoms, 325 q-points): 2.4 min on 16 vCPUs (AMD EPYC).", "Together these used 4.2 vCPU-hours."]}}